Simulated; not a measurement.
{"formula": "CaEu2V2O8", "space_group": "R-3m", "property": "Bader charges", "method": {"name": "r²SCAN, with Bader's analysis of the density", "program": "our DFT code", "known_error": "In our tests on over 100 crystals, our DFT code's and VASP's mean charges of an element differed by 0.01 e in the median, and by about 0.3 e at most, in perchlorates, where our DFT code's match a calculation with all the electrons."}, "notes": ["Sites are numbered by element in the order of the structure's list, and are given only where an element's atoms differ by 0.05 e or more.", "A Bader charge is not an oxidation state: in a salt it's usually smaller, and in an alloy it also counts how the atoms share the space.", "Our own script averages the atoms' charges, and gives any maximum of the density on a bond between two like atoms of a non-metal or metalloid to those atoms.", "The remaining notes are on the crystal's structure and ground state.", "r²SCAN can make the volume of a compound of divalent Eu 5% too small.", "r²SCAN puts europium's filled 4f states too high, so the real gap may be much wider than r²SCAN's.", "r²SCAN can choose the wrong magnetic order, or give one to a crystal that really has none."], "structure": {"cell": {"a": 5.568, "c": 19.494}, "sites": [["Ca", "3a", 0, 0, 0], ["Eu", "6c", 0, 0, 0.1991], ["V", "6c", 0, 0, 0.4039], ["O", "6c", 0, 0, 0.3175], ["O", "18h", 0.1643, 0.8357, 0.0997]], "relaxed_in": "r²SCAN", "starting_structure": "a calculated one from the Open Quantum Materials Database"}, "values": {"mean_charges_e": {"Ca": 1.68, "Eu": 1.72, "V": 2.2, "O": -1.19}, "charges_of_unlike_sites_e": {"O1": -1.15, "O2": -1.2}, "mean_basin_volumes_Å3": {"Ca": 12.9, "Eu": 16.7, "V": 7.3, "O": 14.2}}, "ground_state": {"method": "r²SCAN", "program": "our DFT code", "energy_above_hull_meV_per_atom": 26, "magnetic_order": "ferromagnetic"}, "run_times": {"this_property": ["Our DFT code, r²SCAN single point with Bader charges (13 atoms, 242 k-points, spin-polarised): 2.1 min on 4 vCPUs (Intel Xeon)."]}}